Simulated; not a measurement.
{"property": "XPS core-level shifts at a defect", "host": "diamond", "formula": "C", "space_group": "Fd-3m", "defect": "Al on a site of C next to Ge on a site of C", "symbol": "Al_C–Ge_C(+1)", "charge": 1, "series": ["Core-level shifts of Al in diamond", "Core-level shifts of Ge in diamond", "Core-level shifts of the host's atoms around a guest on a site of C next to Ge on a site of C in diamond"], "method": "Every value is calculated by DFT, and not measured, in the plane-wave PAW program VASP 6.6.1. The cell has 216 sites, on a lattice from r²SCAN in our DFT code, with one mean-value k-point, a cutoff of 410 eV, a finer grid for the density than usual and the PAW files Al_GW, C and Ge_d_GW. The start is the lowest state of this charge in an earlier search of many sites, shapes and spins, in r²SCAN and HSE06. Its relaxation is in the meta-GGA r²SCAN, as a closed shell. That state's bonds, charges and core levels are used to choose at most three atoms, within 5.5 Å of the defect. On that structure, r²SCAN, the screened hybrid HSE06 and the GGA PBEsol give each one's binding energy as the difference of two total energies (ΔSCF), without and with a whole core hole. Its electron leaves the cell, the valence electrons relax, and the atoms and the other core electrons are held. The hole has no spin, and there is no spin–orbit coupling. Such an energy holds a constant of the PAW file, so only its shift is given, from a reference in the same supercell. Our own code aligns each cell with the perfect one by its far atoms' core levels, and takes out the potential of a charged defect's images, as Kumagai and Oba's point charges (Phys. Rev. B 89, 195205) in the crystal's calculated static permittivity. The warm-ups start from neutral atoms' density, which in a charged cell draws a harmless warning from VASP's mixer (BRMIX).", "definitions": "A positive shift is to a higher binding energy. It's that between two peaks of one sample, with one Fermi level, in the limit of few defects. A defect that moves the Fermi level also moves all the peaks together, which isn't counted. A charged defect's own potential is counted, with no screening by free carriers or by a nearby defect of the other sign. The initial-state part is from the Kohn–Sham core level in the ground state, and the screening part is the rest, which is negative where the electrons screen the hole better than at the reference. The final state is the one that an SCF with a closed shell reached, and there are no satellites, widths or intensities. Few atoms lie beside a dilute defect, so a shift doesn't show that its peak could be seen. A small v is a vacancy.", "lab_check": "This method missed its lab check, whose mark was a mean miss of 25%. On 36 shifts of a host's atom with one or two known bonds changed, r²SCAN's mean miss was 0.63 eV, or 56% of the measured shifts' mean size (59% in HSE06 and 52% in PBEsol). Of the 34 that were measured at 0.3 eV or more, it gave 33 the right sign and 1 almost no shift, but it gave the smaller shift of Si–H in silicon the wrong sign. All are lines of O, C, Si, Ge or As, so no metal's line was checked, and none was measured at a lone defect in a bulk crystal. They are of the same bond at a surface, at an interface or in a film, where its strain, screening and charge differ. Our shift was too large in 13 of the 14 where our defect was charged (mostly O–H), and too small in 15 of the 22 where it was neutral. On 6 shifts between two forms of a guest, mostly in heavily doped or implanted samples, r²SCAN's mean miss was 2.55 eV (89%), with every sign right. Most of that miss is from two shifts in SiO₂ between forms of opposite charge, which it made about 2.5 times too large.", "known_error": "In our tests in r²SCAN, a cell about twice as large moved 35 shifts at 16 charged defects by a mean 0.02 eV (1.5% of their mean size) and at most 0.08, and 12 shifts at 6 neutral ones by a mean 0.04 eV (6%) and at most 0.15, at a deep defect in silicon. A cutoff of 600 eV with harder PAW files for the light elements moved 20 shifts by a mean 0.01 eV (0.7%). Like atoms' core levels in the perfect cells differ by up to 0.04 eV, and mostly by under 0.01, so a shift of under 0.1 eV means little. Searching 61 defects again, with three times the random moves, found a lower state at 7 of their 183 stable charges (4%).", "notes": ["With one k-point, atoms that should be alike beside a deep defect in silicon can differ in their places and shifts, and the most shifted of them is the one given. This host has shown the same error.", "In our tests on a few gas molecules, the frozen core of this PAW file for Al put two Al 2p shifts a mean 0.15 eV (12%) off all-electron ΔSCF's in PySCF."], "lines": [{"line": "Al 2p", "atom": "Al1", "which": "the defect's own Al", "neighbours_in_r²SCAN": "9 C at 1.77 to 2.18 Å and 1 Ge at 2.25 Å", "against": "the line of Al_C(-1) in the same crystal", "shift_eV": {"r²SCAN": 5.09, "HSE06": 5.2, "PBEsol": 4.9}, "agreement_between_methods": "The three methods agree on the sign. They span 0.30 eV, or 6% of their mean size.", "parts_in_r²SCAN_eV": {"initial_state": 5.1, "screening": -0.01}, "alignment_and_images_included_in_r²SCAN_eV": 1.28, "reference_sites_in_r²SCAN": [{"neighbours": "4 C at 1.77 Å"}]}, {"line": "Ge 2p", "atom": "Ge2", "which": "the defect's own Ge", "neighbours_in_r²SCAN": "3 C at 1.82 Å and 1 Al at 2.25 Å", "against": "the line of Ge_C(0) in the same crystal", "shift_eV": {"r²SCAN": 1.16, "HSE06": 1.34, "PBEsol": 1.11}, "agreement_between_methods": "The three methods agree on the sign. They span 0.23 eV, or 19% of their mean size.", "parts_in_r²SCAN_eV": {"initial_state": 1.24, "screening": -0.08}, "alignment_and_images_included_in_r²SCAN_eV": 0.65, "reference_sites_in_r²SCAN": [{"neighbours": "4 C at 1.77 Å"}]}, {"line": "C 1s", "atom": "C7", "which": "the C whose bonds the defect changes most, or one of several such, which is on or near a site of its own, 1.8 Å from the nearest part of the defect", "neighbours_in_r²SCAN": "3 C at 1.51 to 1.53 Å and 1 Ge at 1.82 Å", "against": "the line of C in the perfect crystal", "shift_eV": {"r²SCAN": -0.56, "HSE06": -0.57, "PBEsol": -0.5}, "agreement_between_methods": "The three methods agree on the sign. They span 0.07 eV, or 13% of their mean size.", "parts_in_r²SCAN_eV": {"initial_state": -0.4, "screening": -0.16}, "alignment_and_images_included_in_r²SCAN_eV": 0.69, "reference_sites_in_r²SCAN": [{"neighbours": "4 C at 1.54 Å"}]}], "structure_in_r²SCAN": {"shape": "One Al lies 0.98 Å from a 4-fold site of C, with 9 C at 1.77 to 2.18 Å and 1 Ge at 2.25 Å. One Ge lies on a 4-fold site of C, with 3 C at 1.82 Å and 1 Al at 2.25 Å. Those two atoms are 2.25 Å apart.", "largest_force_eV_per_Å": 0.03, "triplet_above_the_closed_shell_at_this_structure_and_k_point_eV": 2.8, "nearest_and_most_shifted_atoms": {"columns": "atom, x, y and z (Å from the defect's middle), and initial-state shift (eV; Al 2p, C 1s and Ge 2p) from its own site in the perfect crystal, or for one of the defect's own atoms from its reference", "rows": ["Al1 0.649 0.650 0.650 +5.10", "Ge2 -0.648 -0.649 -0.650 +1.24", "C3 -1.041 1.034 1.034 -0.22", "C4 1.031 -1.042 1.030 -0.18", "C5 1.031 1.030 -1.042 -0.18", "C6 -1.776 0.238 -1.776 -0.39", "C7 0.236 -1.778 -1.778 -0.40", "C8 -1.776 -1.776 0.238 -0.39", "C9 1.916 0.015 1.917 +2.01", "C10 1.916 1.916 0.015 +2.01", "C11 0.013 1.918 1.918 +2.00", "C12 0.958 0.960 2.790 +1.80", "C13 0.958 2.790 0.960 +1.80", "C14 2.789 0.959 0.959 +1.81", "C15 1.030 -0.828 -2.648 +0.50", "C16 1.030 -2.648 -0.828 +0.50", "C17 2.782 -0.841 2.783 +1.00", "C18 2.782 2.783 -0.840 +1.00"]}, "references": {"Al_C(-1)": "One Al lies on a 4-fold site of C, with 4 C at 1.77 Å.", "Ge_C(0)": "One Ge lies on a 4-fold site of C, with 4 C at 1.77 Å."}, "primitive_cell_Å": ["0.0000 1.7799 -1.7799", "-1.7799 -1.7799 0.0000", "0.0000 1.7799 1.7799"], "supercell_matrix": [[-3, 0, 3], [-3, 0, -3], [-3, -6, -3]], "nearest_image_Å": 10.7}, "run_times": ["r²SCAN relaxation in VASP, with core levels and a triplet's single point, 3 runs (216 atoms): 306 to 448 s each on 16 vCPUs (AMD EPYC).", "r²SCAN relaxation of the perfect cell in VASP, with core levels (216 atoms): 132 s on 16 vCPUs (AMD EPYC).", "r²SCAN single point in VASP, and its Bader charges in critic2 (216 atoms): 308 s on 16 vCPUs (AMD EPYC).", "r²SCAN single points without a core hole and with each, in VASP, from a semilocal warm-up, 4 runs (216 atoms): 161 to 760 s each on 16 vCPUs (AMD EPYC).", "HSE06 single point without a core hole, in VASP, from a semilocal warm-up, 4 runs (216 atoms): 305 to 612 s each on 16 vCPUs (AMD EPYC, Intel Xeon).", "HSE06 single point with a core hole, in VASP, from a semilocal warm-up, 6 runs (216 atoms): 333 to 522 s each on 16 vCPUs (AMD EPYC, Intel Xeon).", "PBEsol single points without a core hole and with each, in VASP, from a semilocal warm-up, 4 runs (216 atoms): 107 to 282 s each on 16 vCPUs (AMD EPYC).", "PBEsol single point without a core hole, in VASP, from a semilocal warm-up (216 atoms): 38 s on 16 vCPUs (Intel Xeon)."]}